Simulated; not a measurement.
{"formula": "NaAuSn", "space_group": "Pnma", "property": "Seebeck coefficient against doping and temperature", "of": {"carriers": "electrons"}, "method": {"name": "Boltzmann equation at a constant relaxation time, on HSE06's bands with spin–orbit coupling, as our own script fitted them to its levels and r²SCAN's", "program": "The DFT code and BoltzTraP2 26.3.1", "known_error": "In our tests on five undoped semimetals at 300 K, it had the wrong sign in two, and missed the measured coefficients by 8 to 79 μV/K, while it gave another, Fe₂VAl, a false gap of about 1 eV. In later tests with the DFT code on ScAs and WSi₂, whose bands overlap by over 1 eV, it had the right signs, and missed their small coefficients by up to 7 μV/K. Our only test on a doped crystal whose bands overlap by over 0.1 eV in r²SCAN was Cu₃SbSe₄, which is really a semiconductor, and there it missed measured coefficients by up to 370 μV/K."}, "notes": ["Each mass is that of one parabolic band with as many electrons and the same conductivity or Seebeck coefficient. Those are of the electrons alone, and count the undoped crystal's own among them.", "The values without an axis are for grains of all orientations side by side.", "While one sign of carrier conducts, the coefficient depends on how the relaxation time changes with energy, and not on its length. The second set of values has scattering in proportion to the density of states, which in doped crystals missed measurements by more, nearly always falling short, and sometimes had the wrong sign. Among undoped semimetals it had the measured sign in CoSi, NbP, NbAs, TaAs and ScAs, but on r²SCAN's bands not in Fe₂VAl.", "Doping only moves the Fermi level in the static crystal's bands, which is crude at 10²¹ per cm³. Phonon drag and polarons are left out, and whether the crystal can be so doped or so heated isn't calculated."], "caution": "Some of these results are doubtful; see the notes after them.", "structure": {"cell": {"a": 7.513, "b": 4.601, "c": 8.099}, "sites": [["Na", "4c", 0.0155, 0.25, 0.1741], ["Au", "4c", 0.2939, 0.25, 0.8779], ["Sn", "4c", 0.1627, 0.25, 0.5639]], "relaxed_in": "r²SCAN", "starting_structure": "a measured one from the Crystallography Open Database"}, "values": {"seebeck_coefficient_microvolt_per_K": null}, "ground_state": {"method": "r²SCAN", "program": "dft", "energy_above_hull_meV_per_atom": 0, "magnetic_order": "none"}, "notes_on_the_results": {"notes": ["The interpolation misses further points by about 18 meV, which is more than our check allows. So the figures are only a guide, and aren't counted as this crystal's values.", "The bands are r²SCAN's, corrected by a fit to HSE06's own levels at 50 k-points. Near the edges the fit misses a point that is left out of it by about 10 meV, on average.", "The bands have an overlap of 2.19 eV, against an overlap of 1.99 eV in r²SCAN with spin–orbit coupling. A narrow gap or an overlap can change much with the method, and these results with it. HSE06 was made self-consistent on a thin k-mesh, which can widen a narrow gap by about 0.05 eV.", "Within 0.3 eV of their bottom, the conduction bands have minima at a point near k = (0, 0.4, 0.02) (2 valleys). Here k is in the reciprocal axes of the conventional cell. Valleys with a barrier of under 15 meV between them count as one.", "BoltzTraP2 interpolated the bands from 715 k-points that symmetry leaves distinct, and misses further points in and around the overlap by about 18 meV.", "If the real crystal has a gap, even HSE06 may leave it too narrow or closed, since the structure was relaxed without one, which can move the bonds that set it.", "The undoped crystal's own electrons and holes change the coefficient by 10 μV/K or more up to 10²¹ per cm³ at 300 K, up to 10²¹ at 600 K and up to 10²¹ at 900 K, and the second set's often at heavier doping and lower temperature too. Those values, of which some even have their sign reversed, hang on the overlap, and on giving electrons and holes the same relaxation time.", "The undoped values hang on the overlap, and the coefficient above all on the assumption that electrons and holes have the same relaxation time. At 900 K the two sets disagree even in its sign, so the bands alone don't settle it.", "The highest power factor is sought among the dopings of 10¹⁷ to 10²¹ per cm³ that give the coefficient the carriers' own sign, and leave the Fermi level within 0.5 eV of the overlap. At 300 and 600 K it is still rising at one of those limits. At 900 K there is no such doping. At 300 and 600 K its coefficient is under 100 μV/K in size, so the carriers' own conduction of heat would leave a poor thermoelectric.", "The remaining notes are on the crystal's structure and ground state.", "Learned potentials relaxed some other structures of this formula and put them higher, and DFT didn't calculate them, so one may still be lower."]}, "run_times": {"this_property": ["r²SCAN+SOC single point with band energies, 13 runs (12 atoms, 180 k-points): from 20 s (bands at 36 k-points) to 2.0 min (bands at 84 k-points) on 16 vCPUs, summing to 14 min.", "Gaussian-process model of a hybrid's correction to the bands, 4 runs: 1 to 2 s each on 4 vCPUs (AMD EPYC), summing to 7 s.", "HSE06+SOC single point with band energies, 4 runs (12 atoms, 18 k-points, light settings): from 48 s to 2.6 min (both of those: bands at 9 k-points) on 32 vCPUs, summing to 5.9 min.", "BoltzTraP2, band interpolation and Boltzmann transport (12 atoms, 12 bands, 715 irreducible k-points): 19 s on 4 vCPUs (AMD EPYC).", "BoltzTraP2, band interpolation and search for valleys (12 atoms, 12 bands, 715 irreducible k-points): 16 s on 4 vCPUs (AMD EPYC).", "Together these used 7.0 vCPU-hours."]}}